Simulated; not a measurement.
{"formula": "CoGa2S4", "space_group": "I-4", "property": "lattice thermal conductivity", "of": {"temperature_K": 300}, "method": {"name": "the phonons' Boltzmann equation with three-phonon, four-phonon and isotope scattering but none by spins, and wave-like tunnelling between branches, on forces from r²SCAN", "program": "The DFT code, phono3py 4.13 and FourPhonon 1.3, with our own scripts for the force constants", "known_error": "In our test of r²SCAN near 300 K on 44 crystals that are bonded in three dimensions, it lay typically 13% above single crystals' measured values and 50% above polycrystals', and one in ten was off by a factor of 2. None of those was a metal or a magnet, or held hydrogen."}, "notes": ["The crystal is taken as perfectly ordered, and any mixing of its elements on one kind of site, as in a solid solution, would usually lower the conductivity, and greatly if their masses differ widely.", "The conductivity is a mean over directions, for the perfect lattice as it is at 0 K, whether or not that survives to this temperature.", "The force constants were fitted to the forces in 100 randomly displaced supercells, with Born charges found by perturbation theory with PBEsol+U, on the crystal as relaxed in that, with a U of 3.32 eV on Co.", "The strongest bonds set the cubic forces' share, which says little of a loosely held atom.", "The carriers' medians are weighted by the heat that each mode carries, and that of the free path needn't be the product of the other two. These medians follow whichever modes still carry the heat, so more scattering can raise them.", "Branches are counted from the lowest at each wavevector.", "The phonons' mesh has 1,694 wavevectors, and a listed mode's share of the heat is that of all its equivalent wavevectors together. The modes nearest Γ also stand for the longer waves that the mesh misses, so their shares, and those of the lowest frequencies, depend on the mesh.", "The grains' walls are taken to scatter every phonon. The values by axis within one grain have the bulk crystal's tunnelling.", "An element's sites are numbered in the order in which the structure lists them.", "The heat capacity and the diffusivity too are the vibrations' alone.", "Wavevectors q are in the reciprocal axes of the conventional cell.", "The remaining notes are on the crystal's structure and ground state.", "r²SCAN can choose the wrong magnetic order, or give one to a crystal that really has none."], "caution": "The crystal's structure or ground state is in some doubt; see the notes after the results.", "structure": {"cell": {"a": 5.275, "c": 10.401}, "sites": [["Co", "2a", 0, 0, 0], ["Ga", "2b", 0, 0, 0.5], ["Ga", "2c", 0, 0.5, 0.25], ["S", "8g", 0.2452, 0.2546, 0.872]], "relaxed_in": "r²SCAN", "starting_structure": "a calculated one from the Materials Project"}, "values": {"conductivity_W_per_m_K": 17, "conductivity_by_axis_W_per_m_K": {"a": 15, "b": 15, "c": 20}, "isotopically_pure_conductivity_W_per_m_K": 17, "conductivity_in_100_nm_grains_W_per_m_K": 7.2, "conductivity_by_axis_within_one_100_nm_grain_W_per_m_K": {"a": 6.6, "b": 6.6, "c": 8.3}, "frequency_below_which_heat_is_carried_in_100_nm_grains_cm-1": {"50%": 69, "90%": 123}, "percent_of_heat_by_the_lowest_three_branches_in_100_nm_grains": 78, "lattice_thermal_diffusivity_mm2_per_s": 9.5, "isochoric_heat_capacity_MJ_per_m3_K": 1.78, "heat_carriers": {"median_free_path_nm": 160, "median_speed_km_per_s": 2.8, "median_lifetime_ps": 48, "percent_of_heat_capacity_that_carries_half_the_heat": 1.2}, "frequency_below_which_heat_is_carried_cm-1": {"50%": 54, "90%": 101}, "percent_of_heat_by_frequency_cm-1": {"0 to 20": 9, "20 to 40": 24, "40 to 60": 26, "60 to 80": 23, "80 to 100": 8, "100 to 120": 5, "120 to 140": 3, "over 140": 2}, "percent_of_heat_by_branch": {"1": 35, "2": 25, "3": 29, "4": 3, "5": 3, "6": 2, "7 to 21": 3}, "modes_that_carry_the_most_heat": [{"branch": 3, "at": "q = (1/11, 0, 0)", "equivalent_wavevectors": 4, "frequency_cm-1": 25, "speed_km_per_s": 4.3, "lifetime_ps": 230, "percent_of_heat": 3.5}, {"branch": 3, "at": "q = (1/11, 0, 1/7)", "equivalent_wavevectors": 8, "frequency_cm-1": 37, "speed_km_per_s": 4.9, "lifetime_ps": 100, "percent_of_heat": 3.2}, {"branch": 1, "at": "q = (1/11, 0, 1/7)", "equivalent_wavevectors": 8, "frequency_cm-1": 17, "speed_km_per_s": 2.3, "lifetime_ps": 370, "percent_of_heat": 2.6}, {"branch": 3, "at": "q = (0, 0, 1/7)", "equivalent_wavevectors": 2, "frequency_cm-1": 21, "speed_km_per_s": 4.6, "lifetime_ps": 360, "percent_of_heat": 2.3}, {"branch": 1, "at": "q = (1/11, 0, 0)", "equivalent_wavevectors": 4, "frequency_cm-1": 19, "speed_km_per_s": 3.2, "lifetime_ps": 200, "percent_of_heat": 1.7}, {"branch": 2, "at": "q = (1/11, 0, 0)", "equivalent_wavevectors": 4, "frequency_cm-1": 19, "speed_km_per_s": 3.3, "lifetime_ps": 190, "percent_of_heat": 1.7}, {"branch": 2, "at": "q = (1/11, 1/11, 1/7)", "equivalent_wavevectors": 8, "frequency_cm-1": 25, "speed_km_per_s": 2.9, "lifetime_ps": 150, "percent_of_heat": 1.4}, {"branch": 1, "at": "q = (1/11, 0, 2/7)", "equivalent_wavevectors": 8, "frequency_cm-1": 27, "speed_km_per_s": 2.9, "lifetime_ps": 170, "percent_of_heat": 1.4}], "heat_capacity_weighted_anharmonic_linewidth_percent_of_frequency": 0.6, "cubic_forces_at_classical_thermal_displacements_percent_of_harmonic": 17, "four_phonon_percent_of_heat_carrying_phonons_scattering": 6, "tunnelling_percent_of_conductivity": 0}, "ground_state": {"method": "r²SCAN", "program": "dft", "energy_above_hull_meV_per_atom": 0, "magnetic_order": "antiferromagnetic"}, "notes_on_the_results": {"notes": ["The forces are those of the antiferromagnetic state that was calculated, at 0 K. Its spins then have less symmetry than the crystal, so the fit averages the force constants over their domains, and misses the harmonic forces by 0.9%. Heat that the spins carry is left out, and so is their scattering of phonons. That scattering would lower the lattice's part, above all where the spins are disordered. In our test at 300 K, MnF₂, MnO and MnTe, and NiO and Fe₂O₃ with a U, came out at 0.7 to 1.4 times their measured conductivities, but Cr₂O₃ at 3.4 times.", "The conductivity would be 7% higher without four-phonon scattering, and 1% lower in the relaxation-time approximation.", "Our own correction for the longest sound waves, which phono3py's mesh samples poorly, gives 10% of the conductivity.", "By the fitted force constants, the lowest optical mode at Γ is 122 cm⁻¹, moving the atoms mostly perpendicular to c, with 50% of its kinetic energy on Ga (34% on Ga2 and 17% on Ga1), 33% on S and 16% on Co; and the lowest mode of the waves that double the cell, at q = (1/2, 0, 1/2), is 65 cm⁻¹, with 53% of its kinetic energy on Ga (30% on Ga2 and 22% on Ga1), 33% on S and 14% on Co.", "A separate calculation of its harmonic spectrum, by frozen waves, found no imaginary mode at its own wavevectors.", "The remaining notes are on the crystal's structure and ground state.", "Without a U, the gap in r²SCAN of a compound with moments on an open d shell can be several times too narrow."]}, "run_times": {"this_property": ["Drawing of randomly displaced supercells: 1 s on 4 vCPUs (AMD EPYC).", "r²SCAN single point, 14 runs (spin-polarised): from 3 s (56 atoms, 2×2×2 k-mesh) to 4 s (70 atoms, 2×2×2 k-mesh) on one H100 GPU, summing to 51 s.", "r²SCAN single point, 59 runs (spin-polarised): from 30 s (42 atoms, 2×2×2 k-mesh) to 8.2 min (70 atoms, 8 k-points) on 4 vCPUs, summing to 1.8 h.", "r²SCAN single point, 31 runs (spin-polarised): from 14 s (56 atoms, 6 k-points) to 73 s (70 atoms, 8 k-points) on 16 vCPUs, summing to 17 min.", "PBEsol+U single point, 4 runs (14 atoms, spin-polarised): from 13 s (24 k-points, light settings) to 17 s (40 k-points) on 4 vCPUs (AMD EPYC), summing to 57 s.", "PBEsol+U single point (14 atoms, 140 k-points, spin-polarised): 18 s on 16 vCPUs (AMD EPYC).", "PBEsol+U search for the lowest filling of the orbitals, 2 runs (14 atoms, 12 k-points, spin-polarised, light settings): 12 to 14 s each on 4 vCPUs (AMD EPYC).", "PBEsol+U relaxation (14 atoms, 40 k-points, spin-polarised, 5 steps): 9 s on 16 vCPUs (AMD EPYC).", "PBEsol+U single point with band energies, 3 runs (14 atoms, 140 k-points, spin-polarised): from 17 s (bands at 15 k-points) to 34 s (bands at 142 k-points) on 16 vCPUs (AMD EPYC), summing to 77 s.", "PBEsol+U DFPT permittivity and Born charges with their ground state (14 atoms, 60 k-points, 576-point k-mesh for the field's response in a reduced basis, spin-polarised): 5.2 min on one H100 GPU.", "phono3py and FourPhonon, phonon Boltzmann transport with three-phonon scattering and randomly sampled four-phonon processes, after a fit of force constants to given forces (7 atoms, 1,694 three-phonon q-points): 5.3 min on 16 vCPUs (AMD EPYC).", "Together these used 14 vCPU-hours and 6.0 min of an H100."]}}